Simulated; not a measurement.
{"material": "amorphous SiO₂/largely crystalline HfO₂ with an oxide layer of 50% Sc and 50% Ta, at 10.9×10¹⁴ cations/cm²", "family": "thinner and thicker dipole layers between amorphous silica and largely crystalline hafnia", "design": {"dopant": "Ta", "codopant": "Sc", "share": 50, "cations": 12}, "added_cations_1e14_per_cm2": {"Sc": 5.44, "Ta": 5.44}, "method": "Learned potentials made this structure. NEP89 quenched the two films, and PET-MAD relaxed them, and then, with every mass set to 25 u, melted the middle of the stack at 5000 K, held it at 3200 K for 4.5 ps, cooled it to 1400 K in 9 ps and then to 100 K, and relaxed it. r²SCAN at 500 eV (PAW, Γ point, dipole correction) then relaxed it for up to 12 steps, towards 0.12 eV/Å. Atoms tagged 0 stayed where the potentials put them, and those tagged 2 moved as one body. The undoped stacks' and crystalline oxides' values were calculated beforehand in the DFT code, with the same PAW files. A threshold shift is the vacuum step of a blank, which is the same stack with a layer of HfO₂, less this stack's. The blank's layer has as many cations as this one. What HSE06 adds to the blank is taken from a blank with eight. No cell was tested for whether bonds still join the silica to the hafnia.", "check_against_measurements": "At this dose the method failed its check. With La, Al and Y, mean shifts from the blank were 0.37 V off, where predicting no shift gives 0.29, though the three came out in the measured order. From the stack with no layer, which wasn't the check's zero, they were 0.20 V off. The measured values were interpolated or scaled from other doses, and the other elements and quantities are unchecked at this one. Measured with Sc alone, in other stacks: −0.05 V for a whole film of its oxide, with fixed charge taken out (Adachi et al., ECS Transactions 11(4), 157, 2007). Measured with Ta alone, in other stacks: about +0.1 V from a cap of unknown dose (Sato et al., VLSI Symposium 2008).", "limits": "There is no silicon channel, gate metal or fixed charge, and the layer was put at the interface by hand. The potentials have no explicit long-range electrostatics. PET-MAD's energies favour large dipoles more than r²SCAN's do, so it probably exaggerates differences between layers. The slab's free faces can set its gap. The melt's height is fixed by an assumed volume for each oxide, which the added thickness mostly repeats.", "note": "This is one small glass. Its step scatters from glass to glass by 0.6 to 1.2 V, depending on the layer, so only the mean of many is a prediction. A state's shares are as the DFT code divides it among the atoms, and another division would give other shares.", "zero_of_the_shifts": "The blank only adds HfO₂ to HfO₂, which should shift nothing, yet its vacuum step lies 0.41 ± 0.05 V from that of the stack with no layer, for an unknown cause. So the zero of these shifts is unsure by about that much, and those from the blank were mostly more negative than the measured ones. This layer's mean shift is negative from the blank and positive from the stack with no layer, so the calculation doesn't show which way it moves a threshold.", "threshold_shift_of_all_cells_V": {"mean": -0.111, "standard_error": 0.075, "cells": 128, "mean_from_the_stack_with_no_layer": 0.299}, "r2SCAN": {"vacuum_step_hafnia_less_silica_eV": -1.54, "slab_gap_eV": 4.086, "highest_filled_state_shares": {"O": 0.96, "Si": 0.0, "Hf": 0.04, "Ta": 0.0, "Sc": 0.0}, "lowest_empty_state_shares": {"O": 0.29, "Si": 0.0, "Hf": 0.04, "Ta": 0.31, "Sc": 0.35}, "threshold_shift_V": -0.009, "largest_force_left_eV_per_angstrom": 0.104, "dopants": {"Sc": {"effective_coordination_number": 4.34, "oxygen_bond_angstrom": 2.052, "share_of_its_oxygens_on_Si": 0.38, "share_of_its_oxygens_on_Hf": 0.58}, "Ta": {"effective_coordination_number": 5.06, "oxygen_bond_angstrom": 1.948, "share_of_its_oxygens_on_Si": 0.1, "share_of_its_oxygens_on_Hf": 0.74}}, "Si_O_Si_bridges": 41, "oxygens_on_one_Si": 14, "O_O_bonds": 0}, "structure_from_the_learned_potentials": {"cell_angstrom": [10.5, 10.5, 31.0], "elements": "O Si O Si O O O Si O O Si Si O O Si Si O Si O Si O O O O O O Si O O Si Si O Si O O O O O O O O O Si O Si Si Si Si O O O O O O O O Si Si O O O O Si Si O O Si O O O O Si O O Hf O Hf O O O O O O O Hf Hf O Hf O O O O O O O O O O O Hf O Hf O O O Hf Hf O Hf O Hf O O O O Hf O O O O O Hf Hf Hf O Hf O Hf O O O O O Hf Hf O Hf Hf Hf O Hf O Hf O Ta O O Ta Ta O Sc O O Sc O O O Sc O O O O Ta O O O O Ta Sc Sc Sc O Ta O O O O O O O", "tags": "100110101110011100010110001110011100100000011001011110001000101100111110121121111111111222122111222222212111222122212121222111112221211222211122111111111111111111111111111111111111", "positions_angstrom": [[7.448, 10.088, 10.93], [8.084, 5.656, 6.774], [2.458, 1.23, 7.97], [7.714, 0.728, 12.086], [6.664, 6.809, 12.661], [4.621, 7.228, 5.679], [2.387, 3.094, 10.016], [8.967, 0.831, 7.359], [2.808, 4.858, 12.21], [5.785, 8.182, 10.621], [1.866, 2.154, 11.236], [7.81, 8.662, 6.976], [7.625, 8.585, 8.609], [8.672, 4.211, 10.242], [3.144, 6.183, 11.389], [6.655, 9.24, 9.772], [8.011, 5.58, 8.403], [2.859, 3.557, 5.941], [8.404, 7.239, 6.447], [8.264, 6.8, 12.469], [5.014, 1.647, 7.417], [8.598, 6.702, 10.893], [8.062, 3.235, 17.995], [6.356, 9.006, 6.344], [0.539, 3.223, 8.139], [4.599, 8.04, 8.143], [7.451, 3.202, 10.711], [5.222, 2.194, 16.704], [3.049, 3.753, 16.702], [5.016, 5.669, 6.093], [3.93, 6.607, 8.569], [10.112, 9.644, 11.228], [1.241, 7.374, 9.412], [0.829, 2.902, 12.217], [9.648, 1.973, 6.41], [4.716, 5.544, 7.671], [8.927, 5.647, 13.38], [10.43, 6.488, 9.127], [6.643, 5.344, 6.009], [5.637, 10.237, 8.932], [2.336, 6.854, 8.327], [2.965, 3.714, 7.553], [6.07, 1.26, 8.564], [6.391, 1.182, 12.86], [5.491, 7.806, 12.172], [10.417, 3.417, 6.62], [4.815, 8.59, 6.613], [9.869, 9.46, 12.821], [9.85, 0.458, 8.653], [1.289, 0.85, 10.478], [8.926, 0.292, 13.204], [8.894, 8.19, 13.029], [4.073, 6.022, 10.071], [3.967, 4.629, 5.346], [7.546, 1.38, 7.917], [0.984, 8.976, 9.218], [4.816, 9.001, 14.611], [3.644, 0.997, 6.828], [3.87, 9.921, 6.398], [9.304, 4.615, 6.389], [8.366, 1.987, 11.314], [1.226, 3.705, 5.638], [9.009, 5.73, 9.663], [4.427, 3.424, 15.946], [8.76, 9.914, 6.571], [3.258, 1.998, 5.582], [0.252, 10.272, 9.853], [5.47, 9.117, 13.117], [6.272, 2.376, 9.764], [7.805, 5.994, 16.033], [1.802, 7.023, 10.922], [2.073, 2.758, 8.505], [3.594, 9.606, 18.971], [3.213, 9.13, 23.832], [1.625, 5.091, 16.356], [8.454, 7.604, 22.001], [1.461, 8.016, 24.117], [1.718, 8.101, 22.032], [6.814, 8.115, 17.3], [1.345, 2.596, 22.027], [5.468, 10.089, 15.584], [10.173, 4.985, 17.219], [3.279, 7.346, 20.047], [4.047, 7.072, 17.444], [3.374, 9.164, 21.128], [2.954, 6.025, 21.484], [4.849, 7.996, 22.041], [10.212, 0.103, 25.22], [8.46, 4.201, 25.646], [4.959, 4.2, 25.654], [5.023, 2.676, 22.037], [8.463, 1.395, 25.595], [1.463, 9.455, 25.644], [2.577, 5.737, 14.75], [5.327, 4.858, 18.619], [1.974, 0.302, 21.095], [10.211, 9.131, 23.831], [8.46, 9.453, 25.646], [4.961, 6.643, 25.596], [3.213, 5.35, 25.222], [10.208, 1.353, 23.636], [3.213, 0.1, 25.223], [1.458, 6.645, 25.589], [8.485, 2.056, 21.818], [1.457, 1.396, 25.593], [4.427, 0.836, 18.07], [10.31, 7.877, 21.175], [2.965, 0.658, 16.723], [6.711, 0.101, 25.222], [3.214, 3.881, 23.831], [8.46, 2.765, 24.12], [9.974, 9.795, 20.893], [6.707, 3.882, 23.833], [3.213, 1.354, 23.64], [4.962, 9.452, 25.65], [10.469, 1.119, 21.516], [6.706, 6.604, 23.64], [8.749, 9.574, 18.105], [6.709, 9.132, 23.83], [9.936, 4.288, 19.959], [10.211, 6.603, 23.636], [8.46, 8.016, 24.12], [6.71, 5.35, 25.224], [5.793, 6.472, 16.67], [9.278, 7.111, 19.48], [8.405, 3.065, 19.878], [6.234, 10.439, 18.219], [2.135, 3.558, 13.595], [1.464, 4.203, 25.646], [3.212, 6.604, 23.639], [4.965, 1.394, 25.599], [0.239, 6.591, 15.301], [8.462, 6.642, 25.59], [3.161, 1.961, 21.385], [6.693, 6.533, 21.5], [10.212, 3.879, 23.831], [4.961, 8.014, 24.121], [1.463, 2.765, 24.119], [10.212, 5.351, 25.219], [7.159, 4.676, 20.712], [6.453, 1.087, 21.579], [6.438, 7.454, 19.799], [4.96, 2.764, 24.123], [6.71, 1.356, 23.639], [9.274, 5.306, 15.23], [9.979, 1.587, 19.614], [4.076, 3.089, 14.372], [10.453, 5.753, 19.016], [7.221, 8.984, 19.083], [3.182, 4.122, 20.717], [10.442, 10.311, 18.638], [1.007, 8.652, 19.171], [3.999, 7.179, 12.359], [7.223, 9.998, 16.399], [1.445, 1.482, 14.433], [4.953, 5.471, 21.495], [1.692, 6.19, 18.117], [1.825, 7.582, 14.57], [0.62, 9.309, 13.859], [3.192, 9.278, 14.475], [4.6, 0.248, 21.42], [3.181, 2.039, 12.198], [2.632, 8.009, 18.214], [1.859, 8.554, 16.483], [8.646, 3.476, 15.064], [0.229, 0.394, 16.5], [3.944, 2.14, 19.458], [5.196, 3.977, 20.169], [9.836, 1.831, 15.025], [5.116, 2.609, 12.59], [7.202, 2.932, 16.38], [0.618, 3.863, 14.996], [1.795, 10.488, 15.481], [7.223, 10.005, 20.663], [6.429, 3.832, 11.786], [5.166, 7.489, 15.101], [8.125, 1.153, 15.885], [0.978, 6.136, 20.667], [5.638, 4.507, 15.902], [6.44, 2.316, 19.975]]}, "structure_after_r2SCAN": {"cell_angstrom": [10.5, 10.5, 31.0], "elements": "O Si O Si O O O Si O O Si Si O O Si Si O Si O Si O O O O O O Si O O Si Si O Si O O O O O O O O O Si O Si Si Si Si O O O O O O O O Si Si O O O O Si Si O O Si O O O O Si O O Hf O Hf O O O O O O O Hf Hf O Hf O O O O O O O O O O O Hf O Hf O O O Hf Hf O Hf O Hf O O O O Hf O O O O O Hf Hf Hf O Hf O Hf O O O O O Hf Hf O Hf Hf Hf O Hf O Hf O Ta O O Ta Ta O Sc O O Sc O O O Sc O O O O Ta O O O O Ta Sc Sc Sc O Ta O O O O O O O", "tags": "100110101110011100010110001110011100100000011001011110001000101100111110121121111111111222122111222222212111222122212121222111112221211222211122111111111111111111111111111111111111", "positions_angstrom": [[7.404, 10.094, 10.926], [8.084, 5.656, 6.774], [2.458, 1.23, 7.97], [7.636, 0.765, 12.052], [6.63, 6.832, 12.651], [4.621, 7.228, 5.679], [2.41, 3.085, 10.008], [8.967, 0.831, 7.359], [2.814, 4.829, 12.187], [5.786, 8.135, 10.567], [1.839, 2.144, 11.201], [7.81, 8.662, 6.976], [7.625, 8.585, 8.609], [8.669, 4.236, 10.252], [3.125, 6.16, 11.373], [6.643, 9.231, 9.76], [8.011, 5.58, 8.403], [2.859, 3.557, 5.941], [8.404, 7.239, 6.447], [8.222, 6.84, 12.42], [5.014, 1.647, 7.417], [8.557, 6.756, 10.846], [7.836, 3.503, 17.852], [6.356, 9.006, 6.344], [0.539, 3.223, 8.139], [4.599, 8.04, 8.143], [7.431, 3.234, 10.698], [5.12, 2.299, 16.633], [2.928, 3.822, 16.598], [5.016, 5.669, 6.093], [3.93, 6.607, 8.569], [10.069, 9.673, 11.205], [1.238, 7.374, 9.407], [0.784, 2.937, 12.123], [9.648, 1.973, 6.41], [4.716, 5.544, 7.671], [8.928, 5.682, 13.283], [10.43, 6.488, 9.127], [6.643, 5.344, 6.009], [5.637, 10.237, 8.932], [2.336, 6.854, 8.327], [2.965, 3.714, 7.553], [6.07, 1.26, 8.564], [6.313, 1.254, 12.802], [5.456, 7.803, 12.118], [10.417, 3.417, 6.62], [4.815, 8.59, 6.613], [9.782, 9.51, 12.787], [9.85, 0.458, 8.653], [1.291, 0.837, 10.445], [8.829, 0.323, 13.181], [8.821, 8.235, 12.998], [4.056, 5.998, 10.058], [3.967, 4.629, 5.346], [7.546, 1.38, 7.917], [0.984, 8.976, 9.218], [4.739, 9.099, 14.473], [3.644, 0.997, 6.828], [3.87, 9.921, 6.398], [9.304, 4.615, 6.389], [8.331, 2.003, 11.285], [1.226, 3.705, 5.638], [9.003, 5.749, 9.661], [4.315, 3.509, 15.858], [8.76, 9.914, 6.571], [3.258, 1.998, 5.582], [0.242, 10.269, 9.84], [5.382, 9.168, 12.973], [6.254, 2.388, 9.757], [7.687, 6.079, 15.882], [1.784, 7.003, 10.918], [2.073, 2.758, 8.505], [3.38, 9.762, 18.835], [2.948, 9.281, 23.67], [1.51, 5.172, 16.268], [8.206, 7.75, 21.828], [1.196, 8.167, 23.956], [1.47, 8.265, 21.875], [6.731, 8.198, 17.165], [1.08, 2.751, 21.871], [5.435, 10.205, 15.385], [10.042, 5.049, 17.119], [3.077, 7.494, 19.905], [3.928, 7.269, 17.311], [3.11, 9.34, 20.955], [2.752, 6.197, 21.351], [4.558, 8.131, 21.886], [9.946, 0.254, 25.059], [8.195, 4.351, 25.485], [4.694, 4.351, 25.492], [4.775, 2.831, 21.871], [8.198, 1.546, 25.434], [1.198, 9.605, 25.483], [2.523, 5.847, 14.722], [5.089, 5.014, 18.46], [1.716, 0.486, 20.876], [9.945, 9.281, 23.67], [8.194, 9.603, 25.485], [4.695, 6.794, 25.435], [2.947, 5.501, 25.061], [9.943, 1.504, 23.474], [2.948, 0.25, 25.062], [1.193, 6.795, 25.428], [8.22, 2.212, 21.667], [1.192, 1.547, 25.431], [4.303, 0.964, 17.989], [10.077, 8.03, 21.015], [2.924, 0.75, 16.567], [6.446, 0.252, 25.061], [2.948, 4.031, 23.67], [8.194, 2.916, 23.959], [9.754, 9.949, 20.746], [6.442, 4.032, 23.671], [2.948, 1.504, 23.479], [4.696, 9.602, 25.488], [10.2, 1.292, 21.356], [6.44, 6.755, 23.479], [8.598, 9.714, 17.986], [6.443, 9.283, 23.669], [9.685, 4.455, 19.869], [9.945, 6.754, 23.475], [8.194, 8.167, 23.959], [6.444, 5.5, 25.063], [5.671, 6.575, 16.562], [9.073, 7.249, 19.314], [8.16, 3.232, 19.714], [6.06, 10.49, 18.059], [2.039, 3.544, 13.549], [1.198, 4.353, 25.485], [2.947, 6.754, 23.477], [4.699, 1.545, 25.437], [0.163, 6.649, 15.217], [8.197, 6.792, 25.429], [2.901, 2.136, 21.219], [6.46, 6.648, 21.339], [9.947, 4.029, 23.67], [4.696, 8.164, 23.96], [1.197, 2.916, 23.957], [9.947, 5.501, 25.058], [6.909, 4.798, 20.563], [6.209, 1.239, 21.414], [6.223, 7.563, 19.639], [4.695, 2.914, 23.962], [6.444, 1.506, 23.477], [9.181, 5.372, 15.153], [9.72, 1.751, 19.464], [3.989, 3.121, 14.301], [10.264, 5.88, 18.899], [7.073, 9.082, 18.954], [2.934, 4.286, 20.557], [10.286, 10.462, 18.522], [0.825, 8.783, 19.043], [3.977, 7.165, 12.323], [7.143, 10.069, 16.266], [1.305, 1.545, 14.334], [4.72, 5.607, 21.336], [1.53, 6.316, 17.998], [1.751, 7.655, 14.49], [0.534, 9.381, 13.816], [3.111, 9.363, 14.374], [4.345, 0.41, 21.26], [3.116, 1.998, 12.192], [2.468, 8.11, 18.089], [1.703, 8.669, 16.357], [8.547, 3.548, 14.939], [0.16, 0.501, 16.44], [3.714, 2.319, 19.307], [4.935, 4.111, 19.995], [9.74, 1.91, 14.979], [5.038, 2.68, 12.505], [7.074, 3.04, 16.224], [0.53, 3.924, 14.925], [1.71, 10.557, 15.384], [6.969, 10.146, 20.514], [6.411, 3.881, 11.762], [5.069, 7.591, 14.99], [8.052, 1.261, 15.864], [0.775, 6.285, 20.53], [5.502, 4.612, 15.791], [6.195, 2.432, 19.788]]}, "run_times": ["melt and quench of 2 cells with the learned potential PET-MAD, 64 runs (180 atoms): 2,666 to 7,675 s each on 4 vCPUs (AMD EPYC, Intel Xeon).", "r²SCAN relaxation, 128 runs (180 atoms): 144 to 955 s each on 16 vCPUs (AMD EPYC, Intel Xeon).", "HSE06 single point, 4 runs (180 atoms): 532 to 933 s each on 16 vCPUs (AMD EPYC)."]}